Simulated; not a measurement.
{"formula": "Tl2Fe(SO4)2·6H2O", "space_group": "P2_1/c", "property": "electronic permittivity and Born charges", "method": {"name": "HSE06 perturbation theory, with the ions held, on the structure from r²SCAN+U (U = 2.5 eV on Fe), in its magnetic order", "program": "dft", "known_error": "In our tests of HSE06 on 15 magnetic insulators, beside four in which it gave no value or didn't finish, the electronic permittivity was typically 6% from the measured one, and no crystal's mean error was much over 10%, except in two compounds of Eu, whose values were 20 and 51% too high, but no tested crystal was molecular or hydrogen-bonded."}, "notes": ["The indices and the reflectance, at normal incidence, hold well below the gap and above the vibrations, and the polarisability is by Clausius and Mossotti's relation. A single permittivity is a mean over directions, and the single index and the reflectance follow from the mean electronic permittivity. The principal indices are listed lowest first, and the birefringence is their spread.", "Tensors have x along a and y in the plane of a and b, and a Born tensor is that of the atom at its site's listed position, with a row for each direction of the field. An element's sites are numbered in the structure's order.", "The structure's stability wasn't tested in HSE06.", "The values leave out spin–orbit coupling.", "The remaining notes are on the crystal's structure and ground state.", "In our tests on oxides, the gap in r²SCAN with a U missed measured ones by 0.5 eV on average, and was about as often too wide as too narrow.", "With spin–orbit coupling a gap in r²SCAN+U is usually too narrow, so it needn't be nearer the real one than the gap without.", "r²SCAN+U can choose the wrong magnetic order, or give one to a crystal that really has none."], "caution": "The crystal's structure or ground state is in some doubt; see the notes after the results.", "structure": {"cell": {"a": 6.247, "b": 12.364, "c": 9.183, "beta": 105.56}, "sites": [["Tl", "4e", 0.3465, 0.15, 0.6324], ["Fe", "2a", 0, 0, 0], ["H", "4e", 0.0089, 0.6904, 0.6515], ["H", "4e", 0.0759, 0.5997, 0.7759], ["H", "4e", 0.0992, 0.1264, 0.2523], ["H", "4e", 0.3264, 0.0957, 0.2184], ["H", "4e", 0.3255, 0.6463, 0.5258], ["H", "4e", 0.3386, 0.5625, 0.4008], ["S", "4e", 0.2661, 0.6341, 0.0928], ["O", "4e", 0.0197, 0.115, 0.8261], ["O", "4e", 0.0521, 0.673, 0.1159], ["O", "4e", 0.1714, 0.116, 0.1712], ["O", "4e", 0.226, 0.5671, 0.955], ["O", "4e", 0.3002, 0.5697, 0.4972], ["O", "4e", 0.3857, 0.5671, 0.2245], ["O", "4e", 0.4084, 0.7282, 0.0814]], "relaxed_in": "r²SCAN+U (U = 2.5 eV on Fe)", "starting_structure": "a calculated one from the Materials Project"}, "values": {"electronic_permittivity": 2.54, "refractive_index": 1.59, "principal_refractive_indices": [1.58, 1.598, 1.603], "birefringence": 0.022, "reflectance_below_the_gap": 0.052, "electronic_polarisability_Å3_per_formula_unit": 27.7, "electronic_permittivity_tensor": [[2.56, 0, -0.03], [0, 2.55, 0], [-0.03, 0, 2.51]], "born_charges_e": [{"site": "Tl", "mean": 1.65, "tensor": [[1.64, 0.02, -0.03], [0.02, 1.8, 0.1], [-0.08, 0.08, 1.51]]}, {"site": "Fe", "mean": 2.22, "tensor": [[2.15, -0.11, 0.03], [-0.26, 2.25, 0], [-0.05, -0.05, 2.25]]}, {"site": "H1", "mean": 0.62, "tensor": [[0.43, 0.29, -0.1], [0.16, 1.07, -0.25], [-0.09, -0.29, 0.35]]}, {"site": "H2", "mean": 0.65, "tensor": [[0.49, -0.08, 0.18], [-0.05, 0.28, -0.11], [0.23, -0.23, 1.2]]}, {"site": "H3", "mean": 0.58, "tensor": [[0.79, -0.14, -0.41], [-0.09, 0.37, 0.04], [-0.35, 0.08, 0.58]]}, {"site": "H4", "mean": 0.62, "tensor": [[1.04, -0.15, 0.26], [-0.05, 0.42, -0.04], [0.38, -0.09, 0.4]]}, {"site": "H5", "mean": 0.68, "tensor": [[0.31, 0.1, 0.08], [0.11, 1.26, 0.33], [0.07, 0.3, 0.46]]}, {"site": "H6", "mean": 0.66, "tensor": [[0.5, -0.08, -0.32], [-0.04, 0.31, -0.03], [-0.36, 0.04, 1.16]]}, {"site": "S", "mean": 3.5, "tensor": [[3.88, -0.02, -0.16], [-0.05, 3.53, -0.21], [0.12, -0.02, 3.09]]}, {"site": "O1", "mean": -1.22, "tensor": [[-1.07, -0.02, 0.23], [-0.05, -1.17, 0.02], [0.2, -0.02, -1.42]]}, {"site": "O2", "mean": -1.65, "tensor": [[-2.54, 0.47, 0.16], [0.47, -1.3, -0.09], [0.07, -0.11, -1.12]]}, {"site": "O3", "mean": -1.15, "tensor": [[-1.3, -0.04, -0.03], [-0.11, -1.17, -0.16], [-0.11, -0.13, -0.98]]}, {"site": "O4", "mean": -1.54, "tensor": [[-1.17, 0.03, 0.09], [0.02, -1.42, -0.38], [-0.04, -0.37, -2.02]]}, {"site": "O5", "mean": -1.21, "tensor": [[-1.16, -0.13, 0.09], [-0.2, -1.25, -0.17], [0.17, -0.2, -1.24]]}, {"site": "O6", "mean": -1.66, "tensor": [[-1.3, 0.12, -0.22], [0.18, -1.74, 0.51], [-0.29, 0.42, -1.94]]}, {"site": "O7", "mean": -1.63, "tensor": [[-1.62, -0.59, 0.15], [-0.5, -2.13, -0.02], [0.11, -0.02, -1.14]]}]}, "measured": ["Measured: refractive index 1.6093 (at 589 nm, middle principal value).", "Measured: size of the birefringence 0.0233 (monoclinic Tutton's salt, single crystal, at 589 nm)."], "ground_state": {"method": "r²SCAN+U", "program": "dft", "energy_above_hull_meV_per_atom": 0, "magnetic_order": "ferromagnetic", "kind_of_order_is_decided_in_this_method": false}, "notes_on_the_results": {"notes": ["The remaining notes are on the crystal's structure and ground state.", "The magnetic order is undecided, since the lowest states are too close to rank with confidence.", "The ground state's band edges weren't searched for again with spin–orbit coupling, so its gap with that may be too wide."]}, "run_times": {"this_property": ["HSE06 single point (62 atoms, 6 k-points, spin-polarised): 14 min on 16 vCPUs (Intel Xeon).", "HSE06 DFPT permittivity and Born charges with their ground state (62 atoms, 6 k-points, further k-points of its own for the field's response, spin-polarised): 12 min on 32 vCPUs (Intel Xeon).", "Together these used 10 vCPU-hours."]}}